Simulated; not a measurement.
{"formula": "PdP3O9", "space_group": "Cc", "property": "electric field gradients and quadrupole couplings", "method": {"name": "r²SCAN", "program": "dft", "known_error": "In our tests on 74 crystals, none a known magnet or with a U, 83 quadrupole couplings lay typically 10% from the measured ones, but small ones can be far off, and in four salts with nearly degenerate d orbitals Fe's Mössbauer splittings were mostly 1.6 to 3 times too large."}, "notes": ["The gradients are for atoms at rest. Vzz is the tensor's principal value of largest size. A coupling is the size of eQVzz/h, for the isotope's tabulated quadrupole moment Q (Stone, IAEA, INDC(NDS)-0833, 2021). A site's number counts its element's sites in the structure's order.", "The gradients are those of the magnetic state, whose order, uneven filling of the orbitals or slight distortion can give a site a gradient or an asymmetry that the structure's symmetry forbids. Where it makes a site's atoms differ, the largest is given. An NQR line leaves out the hyperfine field of that order, which would split it.", "The remaining notes are on the crystal's structure and ground state.", "r²SCAN can choose the wrong magnetic order, or give one to a crystal that really has none."], "caution": "Some of these results are doubtful; see the notes after them.", "structure": {"cell": {"a": 13.414, "b": 6.46, "c": 9.552, "beta": 128.98}, "sites": [["Pd", "4a", 0, 0.2414, 0], ["P", "4a", 0.1335, 0.0996, 0.8131], ["P", "4a", 0.2421, 0.4415, 0.7337], ["P", "4a", 0.3613, 0.0809, 0.6811], ["O", "4a", 0.0204, 0.1068, 0.8067], ["O", "4a", 0.127, 0.039, 0.1803], ["O", "4a", 0.1535, 0.4144, 0.0801], ["O", "4a", 0.1628, 0.3238, 0.7795], ["O", "4a", 0.2638, 0.0544, 0.0071], ["O", "4a", 0.2763, 0.2767, 0.6466], ["O", "4a", 0.3572, 0.4728, 0.4089], ["O", "4a", 0.3853, 0.0291, 0.3395], ["O", "4a", 0.4734, 0.139, 0.694]], "relaxed_in": "r²SCAN", "starting_structure": "a calculated one from the Alexandria database"}, "values": {"sites": {"Pd": {"Vzz_1e21_V_per_m2": null}, "P1": {"Vzz_1e21_V_per_m2": -6.57, "asymmetry": 0.52}, "P2": {"Vzz_1e21_V_per_m2": -6.18, "asymmetry": 0.92}, "P3": {"Vzz_1e21_V_per_m2": -7.12, "asymmetry": 0.56}, "O1": {"Vzz_1e21_V_per_m2": 9.11, "asymmetry": 0.36, "Vzz_axis": "at 13° to its shortest bond (to P)", "isotope": "17O", "quadrupole_coupling_size_MHz": 5.64, "highest_NQR_line_MHz": 1.65}, "O2": {"Vzz_1e21_V_per_m2": 12.1, "asymmetry": 0.57, "Vzz_axis": "at 25° to its shortest bond (to P)", "isotope": "17O", "quadrupole_coupling_size_MHz": 7.48, "highest_NQR_line_MHz": 2.12}, "O3": {"Vzz_1e21_V_per_m2": 11.5, "asymmetry": 0.63, "Vzz_axis": "at 24° to its shortest bond (to P)", "isotope": "17O", "quadrupole_coupling_size_MHz": 7.14, "highest_NQR_line_MHz": 2.01}, "O4": {"Vzz_1e21_V_per_m2": 14.7, "asymmetry": 0.31, "Vzz_axis": "at 18° to its shortest bond (to P)", "isotope": "17O", "quadrupole_coupling_size_MHz": 9.09, "highest_NQR_line_MHz": 2.68}, "O5": {"Vzz_1e21_V_per_m2": 15.7, "asymmetry": 0.19, "Vzz_axis": "at 12° to its shortest bond (to P)", "isotope": "17O", "quadrupole_coupling_size_MHz": 9.71, "highest_NQR_line_MHz": 2.89}, "O6": {"Vzz_1e21_V_per_m2": 15.0, "asymmetry": 0.24, "Vzz_axis": "at 16° to its shortest bond (to P)", "isotope": "17O", "quadrupole_coupling_size_MHz": 9.26, "highest_NQR_line_MHz": 2.75}, "O7": {"Vzz_1e21_V_per_m2": 11.2, "asymmetry": 0.35, "Vzz_axis": "at 18° to its shortest bond (to P)", "isotope": "17O", "quadrupole_coupling_size_MHz": 6.93, "highest_NQR_line_MHz": 2.03}, "O8": {"Vzz_1e21_V_per_m2": 12.0, "asymmetry": 0.61, "Vzz_axis": "at 24° to its shortest bond (to P)", "isotope": "17O", "quadrupole_coupling_size_MHz": 7.4, "highest_NQR_line_MHz": 2.09}, "O9": {"Vzz_1e21_V_per_m2": 9.46, "asymmetry": 0.33, "Vzz_axis": "at 13° to its shortest bond (to P)", "isotope": "17O", "quadrupole_coupling_size_MHz": 5.85, "highest_NQR_line_MHz": 1.72}}}, "ground_state": {"method": "r²SCAN", "program": "dft", "energy_above_hull_meV_per_atom": 22, "magnetic_order": "ferromagnetic", "kind_of_order_is_decided_in_this_method": false}, "notes_on_the_results": {"notes": ["In 10²¹ V/m², Vzz comes out as −12.9 (asymmetry 0.56) at Pd. That isn't given as a value, since it's what is left of large parts that cancel, on which our codes have disagreed.", "By Löwdin's projections, O4's p orbital along the axis of Vzz holds 1.47 electrons, and the two across it 1.81 each on average; O5's p orbital along the axis of Vzz holds 1.48 electrons, and the two across it 1.83 each on average; O6's p orbital along the axis of Vzz holds 1.47 electrons, and the two across it 1.82 each on average. These counts move charge from anions to cations, so they compare only between sites with like neighbours, and to about 0.03 electron. In our tests such counts followed large changes of a gradient, but not always those of about 10%.", "Where the asymmetry is near 1, Vzz's sign and axis say little.", "The remaining notes are on the crystal's structure and ground state.", "The crystal lies 22 meV per atom above another structure of this formula, one built by analogy with a form of IrP₃O₉, in space group P-1.", "The magnetic order is undecided, since the lowest states are too close to rank with confidence.", "The gap depends on the order: in r²SCAN and on the same k-points, another state, with opposed spins and no net moment, has a gap that is 0.13 eV wider.", "Without a U, the gap in r²SCAN of a compound with moments on an open d shell can be several times too narrow."]}, "run_times": {"this_property": ["r²SCAN single point with electric field gradients (26 atoms, 144 k-points, spin-polarised): 52 s on 16 vCPUs (AMD EPYC).", "r²SCAN single point (26 atoms, 144 k-points, spin-polarised): 72 s on 16 vCPUs (AMD EPYC).", "Together these used 33 vCPU-minutes."]}}